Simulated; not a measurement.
{"series": "Permittivity and gap: rutile TiO₂ with 1 M for Ti and 1 W for Ti in 8 formula units, in the lowest arrangement found, stress-free", "what_changes": "M", "about": "These values are gathered from the members' own records, and the series may have further members that aren't given here. A pair of members is compared in the methods that have both. The methods disagree on it if two put it in opposite orders, each by more than any stated margin, and it's otherwise too close to tell if one is within that margin. Signs are counted likewise. A percentage is null where the mean size is within the margin. Agreement between methods doesn't show that they're right.", "quantities": [{"quantity": "1000 over the mean static permittivity", "methods_and_checks": ["DFT in VASP at 0 K, in small ordered cells, from structures that the learned potential PET-MAD proposed. Each functional has its own relaxations. A ferroelectric cell's permittivity is that of one frozen domain. So a dopant or strain that makes it more polar can lower it here, and yet raise it at room temperature, by bringing the Curie point nearer. No such permittivity has a check against measurements. Of the checks against measurements that bear on such cells, r²SCAN+rVV10 passed 1 and missed 3, as the members' records say. It missed the check of changes with doping and alloying. A doped cell is one arrangement in one shape of cell, either of which can decide the sign of a change. Undoped rutile TiO₂ is much too soft here. Its permittivity in r²SCAN+rVV10 is about 270 along a and 440 along c, against a measured 90 and 167 at room temperature, and 115 and 251 at 4 K (Samara and Peercy). So it probably turns polar too readily with strain or dopants. In PBEsol even the stress-free crystal distorts, by its vibration at (½, ½, ¼), which the real one doesn't."], "members": [{"member": "Be", "note": "By formal charges, its ions' shifts give a polarisation in µC/cm² of 20.8 in r²SCAN+rVV10, 22 in PBEsol and 22.3 in the LDA. Its own record lists a doubt.", "r²SCAN+rVV10": 18.2, "PBEsol": 16.2, "LDA": 16.9}, {"member": "Mg", "note": "By formal charges, its ions' shifts give a polarisation in µC/cm² of 10.9 in r²SCAN+rVV10, 12.5 in PBEsol and 10 in the LDA. Its own record lists a doubt.", "r²SCAN+rVV10": 11.1, "PBEsol": 10.2}, {"member": "Zn", "note": "By formal charges, its ions' shifts give a polarisation in µC/cm² of 9.1 in r²SCAN+rVV10, 9.7 in PBEsol and 8.7 in the LDA. Its own record lists a doubt.", "r²SCAN+rVV10": 6.1, "LDA": 8.9}]}, {"quantity": "the permittivity between fields of ±1 MV/cm along the most polarisable axis", "methods_and_checks": ["DFT in VASP at 0 K, in small ordered cells, from structures that the learned potential PET-MAD proposed. Each functional has its own relaxations. Of the checks against measurements that bear on such cells, r²SCAN+rVV10 passed none and missed 1, as the members' records say. A doped cell is one arrangement in one shape of cell, either of which can decide the sign of a change."], "members": [{"member": "Be", "note": "Its own record lists a doubt.", "r²SCAN+rVV10": 64.1, "PBEsol": 73.5, "LDA": 73.6}, {"member": "Mg", "note": "The field switches it in every functional. Its own record lists a doubt.", "r²SCAN+rVV10": 150.0, "PBEsol": 146.0, "LDA": 165.0}, {"member": "Zn", "note": "Its own record lists a doubt.", "r²SCAN+rVV10": 119.0, "PBEsol": 129.0, "LDA": 119.0}], "agreement": {"margin": 4.4, "all methods": {"on_each_member's_sign": {"agree": 3, "disagree": 0}, "on_each_pair's_order": {"agree": 3, "disagree": 0}}, "PBEsol against r²SCAN+rVV10": {"on_each_member's_sign": {"agree": 3, "disagree": 0}, "on_each_pair's_order": {"agree": 3, "disagree": 0}, "mean_difference": 5.13, "mean_absolute_difference_as_percent_of_the_mean_size": 7.0, "mean_absolute_difference_in_changes_between_members_as_percent_of_their_mean_size": 16.3}, "LDA against r²SCAN+rVV10": {"on_each_member's_sign": {"agree": 3, "disagree": 0}, "on_each_pair's_order": {"agree": 3, "disagree": 0}, "mean_difference": 8.17, "mean_absolute_difference_as_percent_of_the_mean_size": 7.4, "mean_absolute_difference_in_changes_between_members_as_percent_of_their_mean_size": 17.5}}}, {"quantity": "the gap, in eV", "methods_and_checks": ["DFT in VASP at 0 K, in small ordered cells, from structures that the learned potential PET-MAD proposed. Each functional has its own relaxations, but for the hybrids and any G₀W₀, which are on the r²SCAN+rVV10 structures. Of the checks against measurements that bear on such cells, HSE06 passed 1 and missed none, as the members' records say. A doped cell is one arrangement in one shape of cell, either of which can decide the sign of a change."], "members": [{"member": "Be", "note": "Its own record lists a doubt.", "r²SCAN+rVV10": 2.64, "PBEsol": 2.26, "LDA": 2.2, "HSE06": 3.78, "dielectric-dependent hybrid": 3.66}, {"member": "Mg", "note": "Its own record lists a doubt.", "r²SCAN+rVV10": 2.33, "PBEsol": 1.97, "LDA": 1.89, "HSE06": 3.44, "dielectric-dependent hybrid": 3.27}, {"member": "Zn", "note": "Its own record lists a doubt.", "r²SCAN+rVV10": 2.38, "PBEsol": 2.02, "LDA": 1.95, "HSE06": 3.49, "dielectric-dependent hybrid": 3.27}], "agreement": {"margin": 0.02, "all methods": {"on_each_member's_sign": {"agree": 3, "disagree": 0}, "on_each_pair's_order": {"agree": 2, "disagree": 0, "too_close_to_tell": 1}}, "PBEsol against r²SCAN+rVV10": {"on_each_member's_sign": {"agree": 3, "disagree": 0}, "on_each_pair's_order": {"agree": 3, "disagree": 0}, "mean_difference": -0.367, "mean_absolute_difference_as_percent_of_the_mean_size": 15.0, "mean_absolute_difference_in_changes_between_members_as_percent_of_their_mean_size": 6.5}, "LDA against r²SCAN+rVV10": {"on_each_member's_sign": {"agree": 3, "disagree": 0}, "on_each_pair's_order": {"agree": 3, "disagree": 0}, "mean_difference": -0.437, "mean_absolute_difference_as_percent_of_the_mean_size": 17.8, "mean_absolute_difference_in_changes_between_members_as_percent_of_their_mean_size": 3.2}, "HSE06 against r²SCAN+rVV10": {"on_each_member's_sign": {"agree": 3, "disagree": 0}, "on_each_pair's_order": {"agree": 3, "disagree": 0}, "mean_difference": 1.12, "mean_absolute_difference_as_percent_of_the_mean_size": 45.7, "mean_absolute_difference_in_changes_between_members_as_percent_of_their_mean_size": 9.7}, "dielectric-dependent hybrid against r²SCAN+rVV10": {"on_each_member's_sign": {"agree": 3, "disagree": 0}, "on_each_pair's_order": {"agree": 2, "disagree": 0, "too_close_to_tell": 1}, "mean_difference": 0.95, "mean_absolute_difference_as_percent_of_the_mean_size": 38.8, "mean_absolute_difference_in_changes_between_members_as_percent_of_their_mean_size": 41.9}}}]}